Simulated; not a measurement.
{"formula": "CaCu3Ru4O12", "space_group": "Im-3", "property": "plasma frequency and Fermi velocity", "method": {"name": "r²SCAN", "program": "The DFT code and BoltzTraP2 26.3.1", "known_error": "In our tests on 28 metals, its plasma frequencies missed the measured ones by 13% in the median and were mostly too high, most of all in the magnets Fe and FeSn, at 1.7 and 2.6 times the measured."}, "notes": ["BoltzTraP2 interpolated the bands from 3147 irreducible k-points. The sums over the Fermi surface are at 300 K, without spin–orbit coupling. The plasma frequency is Drude's, unscreened. All electrons are taken to have one mean free path λ, which isn't calculated. Correlations that make electrons heavier are left out.", "These are the figures of the magnetic order that is given, and can change much with that order.", "The remaining notes are on the crystal's structure and ground state.", "r²SCAN binds monovalent Cu in oxides too weakly against divalent Cu and the metal, by about 0.1 eV for each Cu atom in our test against measurement. So it makes Cu₂O unstable against CuO and Cu, though the real one is stable.", "Without a U, r²SCAN can turn an insulating oxide or halide with moments into a metal.", "r²SCAN can give a metal moments that are too large, or that the real one lacks, and can choose the wrong order."], "caution": "The crystal's structure or ground state is in some doubt; see the notes after the results.", "values": {"plasma_frequency_eV": 2.2, "rms_fermi_velocity_1e5_m_per_s": 2.44, "resistivity_times_mean_free_path_1e-16_ohm_m2": 26.9, "spin_polarisation_of_current_percent": -100}, "structure": {"cell": {"a": 7.411}, "sites": [["Ca", "2a", 0, 0, 0], ["Cu", "6b", 0, 0.5, 0.5], ["Ru", "8c", 0.25, 0.25, 0.25], ["O", "24g", 0, 0.1724, 0.3082]], "relaxed_in": "r²SCAN", "starting_structure": "a measured one from the Crystallography Open Database"}, "ground_state": {"method": "r²SCAN", "program": "dft", "energy_above_hull_meV_per_atom": 5, "magnetic_order": "ferrimagnetic"}, "notes_on_the_results": {"notes": ["The mean plasma frequency is 0.00 eV for the majority spin and 2.20 eV for the minority spin, which add in squares. In these sums the two spins have 0.00 and 0.32 states per eV and atom. With one relaxation time, the current's spin polarisation is 100%, in favour of the minority spin.", "The remaining notes are on the crystal's structure and ground state.", "The ground state leaves out spin–orbit coupling, which is strong on Ru, and can change or remove the moments, and with them the order and any gap."]}, "run_times": {"this_property": ["r²SCAN single point with band energies, 20 runs (20 atoms, 8×8×8 k-mesh, spin-polarised): from 12 s (bands at 35 k-points) to 64 s (bands at 393 k-points) on 16 vCPUs (AMD EPYC), summing to 12 min.", "BoltzTraP2, band interpolation and Boltzmann transport, 6 runs (20 atoms): from 4 s (16 bands, 35 irreducible k-points) to 99 s (16 bands, 3,147 irreducible k-points) on 4 vCPUs (AMD EPYC), summing to 2.2 min.", "Together these used 3.3 vCPU-hours."]}}